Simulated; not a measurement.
{"formula": "BaInNbO5", "space_group": "C2/c", "property": "band gap under pressure", "method": {"name": "r²SCAN, from cells of slightly less and more volume with the shape and atoms relaxed, at 0 K", "program": "dft", "known_error": "In our tests of r²SCAN on nine mostly stiff crystals without moments, the gap's dE/d ln V was on average 1.0 eV from the measured one and its dE/dP 7 meV per GPa, though a soft crystal's error per GPa can be many times that."}, "notes": ["The remaining notes are on the crystal's structure and ground state.", "In a wide-gap oxide of Ti, V, Nb, Ta, Mo or W, the gap in r²SCAN is typically 0 to 15% below the measured edge of absorption, by our tests."], "caution": "Some of these results are doubtful; see the notes after them.", "values": {"gap_slope_with_pressure_meV_per_GPa": null, "gap_slope_with_log_volume_eV": null, "least_direct_gap_slope_with_log_volume_eV": -4.04, "hydrostatic_bulk_modulus_GPa": 81.6}, "structure": {"cell": {"a": 7.225, "b": 9.796, "c": 7.72, "beta": 113.23}, "sites": [["Ba", "4e", 0, 0.3269, 0.25], ["In", "4e", 0, 0.6913, 0.25], ["Nb", "4a", 0, 0, 0], ["O", "4e", 0, 0.0469, 0.25], ["O", "8f", 0.0943, 0.1912, 0.5829], ["O", "8f", 0.2146, 0.4414, 0.9186]], "relaxed_in": "r²SCAN", "starting_structure": "a guess, made by putting other elements into a known structure and scaling its cell"}, "ground_state": {"method": "r²SCAN", "program": "dft", "energy_above_hull_meV_per_atom": 108, "band_gap_eV": 3.06, "magnetic_order": "none"}, "notes_on_the_results": {"notes": ["With 2% less and more volume (steps of 0.02 in ln V), and the shape and atoms relaxed, the pressure changes by +1.62 and −1.65 GPa, which is a bulk modulus of 81.6 GPa. Each 1% of volume changes a by 0.84%, b by 0.17% and c by 0.39%, and the angles too.", "The r²SCAN gap changes by +80 meV when squeezed and by −90 meV when stretched. Those make no single slope, as the top of the valence bands moves to another k-point when squeezed. The squeezed side alone gives a dE/d ln V of −3.99 eV and the stretched side −4.48, and neither counts as a result.", "The least direct gap changes by +77 meV when squeezed and by −85 meV when stretched, so its dE/d ln V is −4.04 eV and its dE/dP is 49.6 meV per GPa.", "In this method a strain lowers the structure's energy, so it is mechanically unstable, and these results are for it with its symmetry kept."]}, "run_times": {"this_property": ["r²SCAN relaxation in a fixed cell, 7 runs (16 atoms, 180 k-points): from 12 s (2 steps) to 29 s (5 steps) on 16 vCPUs (AMD EPYC), summing to 2.4 min.", "r²SCAN single point with band energies, 3 runs (16 atoms, bands at 57 k-points): from 9 s (45 k-points) to 29 s (36 k-points) on 16 vCPUs, summing to 48 s.", "Together these used 51 vCPU-minutes."]}}